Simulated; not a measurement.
{"formula": "Rb2CuICl3", "space_group": "Aea2", "property": "orbital make-up of the electronic states", "method": {"name": "r²SCAN+U+rVV10 (U = 3 eV on Cu), with Löwdin's projections of the states", "program": "our DFT code", "known_error": "In our tests on eleven compounds of Cr to Ni, VASP's U, which acts on other orbitals than our DFT code's, gave the d states 1 to 9 points more of the valence edge, in one made the lowest empty state another band's, and moved the d states' centre up by up to 0.4 eV and the anion's p down by up to 0.6 in the five where those were compared, while another choice of orbitals often changes a share by 10 to 60% of itself."}, "notes": ["Our DFT code projects the states on free atoms' orbitals, made orthogonal by Löwdin's method, and our own script averages over energy, so counts and shares are approximate.", "A shell's centre is the mean energy of the middle 80% of its filled states, over all its element's atoms, and its marks are the means around their 10% and 90% points. Its count includes its share of the bonds, so a formally empty shell has one too.", "Energies are from the valence-band top, and states are counted down to −12 eV, or −17 for Rb 4p, I 5p and Cl 3p. A shell may have gaps between its marks, so its centre is a mean and needn't be a level. Weight in a distant band can pull a mark far out, and the centre too.", "The U lowers the filled states of the shell that it acts on and raises the empty ones, so these figures depend on its size.", "The shares of the highest filled and the lowest empty state are means over any states that are degenerate with them. Those within 0.3 eV can differ, since a flatter band nearby can outweigh that state.", "The rest of the states lies in shells that aren't named, such as most elements' outer s, or in no orbital, as between the atoms. Most metals' empty p shells aren't projected on, so their neighbours' counts and shares take in part of that weight.", "These states are calculated without spin–orbit coupling, which would split I 5p and Rb 4p.", "The remaining notes are on the crystal's structure and ground state.", "In our tests on five chlorides and bromides, the gap in r²SCAN with a U was up to 1.5 eV too narrow.", "r²SCAN+U+rVV10 can choose the wrong magnetic order, or give one to a crystal that really has none."], "caution": "The crystal's structure or ground state is in some doubt; see the notes after the results.", "structure": {"cell": {"a": 7.225, "b": 7.225, "c": 16.438}, "sites": [["Rb", "4a", 0, 0, 0], ["Rb", "4a", 0, 0, 0.2617], ["Cu", "4a", 0, 0, 0.6195], ["I", "4a", 0, 0, 0.7869], ["Cl", "4a", 0, 0, 0.477], ["Cl", "8b", 0.2213, 0.2213, 0.6249]], "relaxed_in": "r²SCAN+U+rVV10 (U = 3 eV on Cu)", "starting_structure": "a calculated one, made by putting other elements into a structure from the Materials Project or the Crystallography Open Database and relaxing it with the learned potential PET-OMat"}, "values": {"filled_shells": {"Rb 4p": {"electrons_per_atom": 6.0, "centre_eV": -9.21, "lower_mark_eV": -9.3, "upper_mark_eV": -9.1}, "Cu 3d": {"electrons_per_atom": 9.4, "centre_eV": -3.26, "lower_mark_eV": -4.4, "upper_mark_eV": -1.5}, "I 5p": {"electrons_per_atom": 5.6, "centre_eV": -0.78, "lower_mark_eV": -2.5, "upper_mark_eV": -0.2}, "Cl 3p": {"electrons_per_atom": 5.7, "centre_eV": -1.83, "lower_mark_eV": -3.8, "upper_mark_eV": -0.6}}, "shares_within_0.3_eV_of_the_valence_band_top_percent": {"I 5p": 55, "Cl 3p": 36, "Cu 3d": 7, "the rest": 2}, "shares_within_0.3_eV_of_the_conduction_band_bottom_percent": {"Cu 3d": 47, "Cl 3p": 32, "I 5p": 18, "the rest": 4}, "shares_of_the_highest_filled_state_percent": {"Cl 3p": 61, "Cu 3d": 19, "I 5p": 18, "the rest": 2}, "shares_of_the_lowest_empty_state_percent": {"Cu 3d": 47, "Cl 3p": 30, "I 5p": 19, "the rest": 4}}, "ground_state": {"method": "r²SCAN+U+rVV10", "program": "our DFT code", "energy_above_hull_meV_per_atom": 24, "magnetic_order": "antiferromagnetic"}, "notes_on_the_results": {"notes": ["The highest energy at which Rb 4p holds most of the states is −9.07 eV, and the next band begins 3.70 eV above that.", "The remaining notes are on the crystal's structure and ground state.", "The electrons with a U may settle in several states, and this is the lowest that a search found in this cell."]}, "run_times": {"this_property": ["Our DFT code, r²SCAN+U+rVV10 single point with density of states (28 atoms, 48 k-points, 256-point k-mesh for the density of states, spin-polarised): 23 min on 16 vCPUs (Intel Xeon)."]}}